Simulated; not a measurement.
{"formula": "Y2CrO6", "space_group": "C2/c", "property": "Seebeck coefficient against doping and temperature", "of": {"carriers": "holes"}, "method": {"name": "Boltzmann equation at a constant relaxation time, on HSE06's bands with spin–orbit coupling, as our own script fitted them to its levels and r²SCAN's", "program": "The DFT code and BoltzTraP2 26.3.1", "known_error": "In our only tests with gaps over 1 eV in r²SCAN, on three oxides and TiCoSb, whose gaps reach 2.2 eV, it fell short of all 14 measured coefficients, typically by a third."}, "notes": ["BoltzTraP2 interpolated the bands from 203 k-points that symmetry leaves distinct, and misses further points near the edges by about 3 meV.", "Each mass is that of one parabolic band with as many holes and the same conductivity or Seebeck coefficient.", "The values without an axis are for grains of all orientations side by side. In so low a symmetry the axes are the conductivity's principal ones, which are found anew at each doping and temperature.", "While one sign of carrier conducts, the coefficient depends on how the relaxation time changes with energy, and not on its length. The second set of values has scattering in proportion to the density of states, which in doped crystals missed measurements by more, nearly always falling short, and sometimes had the wrong sign.", "Doping only moves the Fermi level in the static crystal's bands, which is crude at 10²¹ per cm³. Phonon drag and polarons are left out, and whether the crystal can be so doped or so heated isn't calculated.", "The remaining notes are on the crystal's structure and ground state.", "The gap in r²SCAN is typically 20 to 30% too narrow, by our tests."], "caution": "Some of these results are doubtful; see the notes after them.", "structure": {"cell": {"a": 13.301, "b": 4.316, "c": 8.108, "beta": 108.49}, "sites": [["Y", "8f", 0.175, 0.0115, 0.0861], ["Cr", "4e", 0, 0.4571, 0.25], ["O", "8f", -0.0007, 0.2299, 0.4126], ["O", "8f", 0.1051, 0.3263, 0.8062], ["O", "8f", 0.2408, 0.4699, 0.6216]], "relaxed_in": "r²SCAN", "starting_structure": "a calculated one from the Open Quantum Materials Database"}, "values": {"net_doping_per_cm3": [1e+18, 1e+19, 1e+20, 1e+21], "seebeck_coefficient_microvolt_per_K": {"300 K": [756, 557, 361, 175], "600 K": [824, 626, 428, 230], "900 K": [850, 652, 454, 254]}, "seebeck_coefficient_with_scattering_by_density_of_states_microvolt_per_K": {"300 K": [670, 473, 279, 114], "600 K": [787, 589, 392, 203], "900 K": [836, 638, 440, 245]}, "seebeck_coefficient_by_axis_microvolt_per_K": {"best conducting": {"300 K": [762, 564, 367, 180], "600 K": [823, 625, 427, 228], "900 K": [846, 647, 449, 249]}, "second": {"300 K": [752, 554, 357, 174], "600 K": [830, 631, 433, 237], "900 K": [859, 661, 462, 264]}, "third": {"300 K": [726, 528, 331, 143], "600 K": [800, 602, 403, 207], "900 K": [844, 646, 448, 251]}}, "conductivity_over_relaxation_time_1e18_per_ohm_m_s": {"300 K": [0.0094, 0.094, 0.92, 8.1], "600 K": [0.0062, 0.062, 0.61, 5.8], "900 K": [0.0048, 0.048, 0.47, 4.5]}, "conductivity_over_relaxation_time_by_axis_1e18_per_ohm_m_s": {"best conducting": {"300 K": [0.016, 0.16, 1.6, 14], "600 K": [0.011, 0.11, 1.1, 10], "900 K": [0.0082, 0.082, 0.82, 7.8]}, "second": {"300 K": [0.0099, 0.099, 0.97, 8.4], "600 K": [0.0066, 0.066, 0.65, 6.1], "900 K": [0.0052, 0.052, 0.52, 5.0]}, "third": {"300 K": [0.0023, 0.023, 0.22, 1.8], "600 K": [0.0012, 0.012, 0.12, 1.0], "900 K": [0.00084, 0.0084, 0.084, 0.78]}}, "fermi_level_below_the_valence_band_top_eV": {"300 K": [-0.16, -0.1, -0.04, 0.03], "600 K": [-0.39, -0.27, -0.15, -0.02], "900 K": [-0.63, -0.45, -0.27, -0.09]}, "conductivity_mass_in_electron_masses": {"300 K": [3.0, 3.0, 3.0, 3.5], "600 K": [4.5, 4.6, 4.6, 4.9], "900 K": [5.9, 5.9, 5.9, 6.2]}, "seebeck_mass_in_electron_masses": {"300 K": [7.6, 7.6, 7.6, 7.7], "600 K": [6.5, 6.5, 6.4, 6.2], "900 K": [5.3, 5.3, 5.3, 5.1]}, "highest_power_factor_over_relaxation_time_1e10_W_per_m_K2_s": {"300 K": 25, "600 K": 31, "900 K": 29}, "doping_at_that_power_factor_per_cm3": {"300 K": 1e+21, "600 K": 1e+21, "900 K": 1e+21}, "seebeck_coefficient_at_that_power_factor_microvolt_per_K": {"300 K": 175, "600 K": 230, "900 K": 254}, "gap_of_these_bands_eV": 3.14}, "ground_state": {"method": "r²SCAN", "program": "dft", "energy_above_hull_meV_per_atom": 0, "magnetic_order": "none"}, "notes_on_the_results": {"notes": ["The bands are r²SCAN's, corrected by a fit to HSE06's own levels at 39 k-points. Near the edges the fit misses a point that is left out of it by about 6 meV, on average.", "The bands have a gap of 3.14 eV, against a gap of 2.08 eV in r²SCAN with spin–orbit coupling.", "Within 0.3 eV of their top, the valence bands have maxima at the zone-boundary point k = (1, 0, 0) (one valley), at a point near k = (0.67, 0.21, −0.4) (4 valleys, 0.01 eV lower), at a point near k = (0.99, 0.2, −0.5) (2 valleys, 0.04 eV lower), at a point near k = (0.72, 0.34, −0.06) (4 valleys, 0.15 eV lower) and further off at other points. Here k is in the reciprocal axes of the conventional cell. Valleys with a barrier of under 15 meV between them count as one.", "The highest power factor is sought among the dopings of 10¹⁷ to 10²¹ per cm³ that give the coefficient the carriers' own sign, and leave the Fermi level within 0.5 eV of the gap. At 300, 600 and 900 K it is still rising at one of those limits."]}, "run_times": {"this_property": ["r²SCAN+SOC single point with band energies, 5 runs (18 atoms, 60 k-points): from 16 s (bands at 9 k-points) to 31 s (bands at 73 k-points) on 16 vCPUs (AMD EPYC), summing to 2.1 min.", "Gaussian-process model of a hybrid's correction to the bands, 3 runs: 1 to 2 s each on 4 vCPUs (Intel Xeon), summing to 5 s.", "HSE06+SOC single point with band energies, 2 runs (18 atoms, 20 k-points, light settings): 95 s (bands at 12 k-points) and 2.0 min (bands at 18 k-points) on 16 vCPUs (AMD EPYC).", "BoltzTraP2, band interpolation and Boltzmann transport (18 atoms, 14 bands, 203 irreducible k-points): 6 s on 4 vCPUs (Intel Xeon).", "BoltzTraP2, band interpolation and search for valleys (18 atoms, 14 bands, 203 irreducible k-points): 3 s on 4 vCPUs (AMD EPYC).", "Together these used 93 vCPU-minutes."]}}